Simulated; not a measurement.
{"formula": "K2Cu3ZrF12", "space_group": "C2", "property": "magnetic ground state among collinear orders", "method": {"name": "r²SCAN+U (U = 3 eV on Cu)", "program": "dft", "known_error": "It can choose the wrong order, or give one to a crystal that really has none, and on three antiferromagnets of divalent Cu in our tests, r²SCAN with a U made the strongest coupling 1.3 to 1.9 times the measured one. Its competing phases and elements may have used any of our builds. Put on one zero, their energies agreed within 0.13 meV per atom in nine of ten, but about one magnetic run in fifty ended in another state."}, "notes": ["The moments are spins alone, and a site's is that within a sphere whose radius is about 0.4 of its atom's shortest bond.", "A label such as Cu1 counts that element's sites, in the structure's order.", "In our tests on five chlorides and bromides, the gap in r²SCAN with a U was up to 1.5 eV too narrow. We have tested no fluoride, whose gap may be several eV too narrow."], "caution": "Some of these results are doubtful; see the notes after them.", "structure": {"cell": {"a": 12.304, "b": 7.098, "c": 7.925, "beta": 120.73}, "sites": [["K", "4c", 0.0707, 0, 0.2749], ["Cu", "2a", 0, 0.5651, 0], ["Cu", "4c", 0.2489, 0.3221, 0.0037], ["Zr", "2b", 0, 0.5795, 0.5], ["F", "4c", 0.0807, 0.6003, 0.3347], ["F", "4c", 0.1141, 0.767, 0.0381], ["F", "4c", 0.1147, 0.7936, 0.6631], ["F", "4c", 0.1187, 0.3694, 0.0596], ["F", "4c", 0.1248, 0.3841, 0.6721], ["F", "4c", 0.1855, 0.072, 0.9491]], "relaxed_in": "r²SCAN+U (U = 3 eV on Cu)", "starting_structure": "a calculated one from the Alexandria database"}, "values": {"magnetic_order": "antiferromagnetic", "kind_of_order_is_decided_in_this_method": false, "net_moment_μB_per_formula_unit": 0.0, "site_moments_μB": {"Cu1": [0.8, -0.8], "Cu2": [0.8, -0.8], "F4": [0.09, -0.09]}, "list_of_orders": [{"order": "spins opposed in 2/3 of the Cu–Cu pairs at 3.53 Å, 2/3 at 6.12 Å, none at 7.06 Å and 1/3 at 7.09 Å", "energy_meV_per_magnetic_atom": -16.9}, {"order": "spins opposed in 2/3 of the Cu–Cu pairs at 3.53 Å, 2/3 at 6.12 Å, none at 7.06 Å and 2/3 at 7.09 Å", "energy_meV_per_magnetic_atom": -16.9}, {"order": "the ground state's order (spins opposed in 2/3 of the Cu–Cu pairs at 3.53 Å, 1/3 at 6.12 Å, 2/3 at 7.06 Å and 1/3 at 7.09 Å)", "energy_meV_per_magnetic_atom": -16.4}, {"order": "spins opposed in 1/3 of the Cu–Cu pairs at 3.53 Å, 2/3 at 6.12 Å, 2/3 at 7.06 Å and 2/3 at 7.09 Å", "energy_meV_per_magnetic_atom": -8.7}, {"order": "parallel spins", "energy_meV_per_magnetic_atom": 0}]}, "ground_state": {"method": "r²SCAN+U", "program": "dft", "energy_above_hull_meV_per_atom": 59}, "notes_on_the_results": {"notes": ["By their coarse meshes of k-points, the list's energies can be several meV off.", "The crystal's relaxation began in space group R-3m with 18 atoms in the primitive cell, and didn't keep that symmetry.", "The magnetic order is undecided, since the lowest states are too close to rank with confidence. One of them has a net moment of 1.0 μB per formula unit, and the values are for another. Spins are parallel out to 3.50 Å, and opposed in all of the Cu2–Cu2 pairs at 3.55 Å and in all of the Cu1–Cu2 pairs at 3.60 Å. The spins form (010) layers 1.8 Å apart, two up and two down.", "This is the lowest state found from seven collinear starts. The list's distances and energies, per Cu, are from rougher runs with fewer k-points, on the structure to which parallel spins first relaxed. With the two compared states relaxed and with the full k-points, this state lies 19.1 meV per Cu below parallel spins. The order that is lowest in the list has no final run to set against this one, so the pattern of the opposed spins is in doubt. The gap depends on the order: in r²SCAN+U and on the same k-points, another state, with a net moment of 1.0 μB per formula unit, has a gap that is 0.14 eV narrower. The list leaves out further states, from 0.0 up.", "Parallel spins gain 13.6 meV per Cu by a distortion that changes the crystal's symmetry, to which an opposed order led, and the comparison allows for that.", "The electrons with a U may settle in several states, and this is the lowest that a search found in this cell."]}}